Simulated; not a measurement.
{"formula": "Sc2O3", "space_group": "Ia-3", "property": "point defect", "of": {"defect": "Hf on Sc's site", "site": ["Sc", "24d", 0.2859, 0, 0.25]}, "method": {"name": "HSE06 supercell at one k-point, with the atoms relaxed from where r²SCAN left them after a search in PBEsol, and corrected for its size, with r²SCAN's changes of energy in a larger supercell of 160 atoms", "program": "VASP 6.6.1, with our DFT code for the band gap and the permittivities, and pydefect 0.10.1 for the correction", "known_error": "Twenty donors' levels were 0.13 eV from measured ones on average, but the eight deeper than 0.1 eV were 0.3 off and the worst 1.2; those tests had no larger supercell and no relaxation in the hybrid."}, "notes": ["Where Hf has a partly filled d or f shell, its levels are less sure, since its starting structures and spins are r²SCAN's, and a hybrid too can misplace such a shell.", "Only the nearest neighbours are listed, so longer bonds may be left out. An element's sites are numbered in the order in which the structure lists them.", "The remaining notes are on the crystal's structure and ground state.", "The gap in r²SCAN is typically 20 to 30% too narrow, by our tests."], "caution": "Some of these results are doubtful; see the notes after them.", "structure": {"cell": {"a": 9.836}, "sites": [["Sc", "8a", 0, 0, 0], ["Sc", "24d", 0.2859, 0, 0.25], ["O", "48e", 0.0955, 0.1415, 0.6312]], "relaxed_in": "r²SCAN", "starting_structure": "a measured one from the Crystallography Open Database"}, "values": {"host_band_gap_eV": 5.72, "stable_charges": null, "transition_levels": [{"charges": "+1/-1", "above_valence_band_eV": null, "below_conduction_band_eV": null}]}, "ground_state": {"method": "r²SCAN", "program": "our DFT code", "energy_above_hull_meV_per_atom": 0, "magnetic_order": "none"}, "notes_on_the_results": {"notes": ["Charges from +1 to −1 were calculated, in a supercell of 80 atoms whose images lie 9.8 Å apart. There, at one mean-value k-point, away from Γ, VASP relaxed 20 defect structures with PBEsol, and then, with r²SCAN, the best at each charge that the defect held. A relaxation stops, often at its first step in the second functional, once it is predicted to gain under 4 meV more in the first or 8 meV in the second, and that gain is counted. One that runs out of steps may have up to 50 meV left. The size correction (after Kumagai and Oba) uses a static permittivity of 15.6. Each of two sites of Sc had its own search through the charges. The numbers here are for the site Sc2, on which the defect costs least in PBEsol at a charge of +1.", "VASP then relaxed the perfect cell and two of the defect's structures in HSE06, on the same lattice. The perfect cell's atoms moved by up to 0.01 Å, which gained 0.01 eV, and the defect's structures were given the same moves beforehand. The valence-band top is the perfect cell's highest level, moved by r²SCAN's step from its k-point to the true top. The gap of 5.72 eV is HSE06's by our DFT code on r²SCAN's structure, plus the 0.02 eV by which relaxing widened it at the cell's k-point.", "The study in r²SCAN has these doubts. At a charge of −1, but for the move of the conduction-band bottom to HSE06's, electrons are bound hardly more deeply than in the perfect crystal, if at all, and may lie on the host. So that charge isn't counted. Whether a charge more negative than 0 is stable isn't known, since that turns on an energy that this method can't give. The hybrid started only from its structures, so a level beside a charge of −1 isn't settled here either.", "With r²SCAN, VASP also relaxed the states that are stable or nearly so in a larger supercell, of 160 atoms whose images lie 13.9 Å apart, and corrected them likewise. That changed their energies by +0.02 eV at +1 and −0.02 eV at −1. HSE06 wasn't run in that cell, and its energies at those charges are given the same changes.", "As the Fermi level rises through the gap, the defect's charge seems to go from +1 to −1. (+1/−1) isn't settled: at a charge of 0, the search for a trapped electron found only one that has at most a quarter of its orbital on any one atom, and whose depth this method can't give. Such a carrier can still be a small polaron that one atom shares with its neighbours. By r²SCAN or r²SCAN+rVV10, with the self-interaction taken out, most that we examined had over two thirds of their orbital on seven atoms. Whatever that state's energy, the charges +1 and −1 cross 5.32 eV above the valence-band top and 0.40 eV below the conduction-band bottom, so the donor level is at least that deep. The charge of −1 may not be stable at all, since the state at a charge of 0 may lie lower.", "Counting from the valence-band top, the study from r²SCAN's energies, in HSE06's gap of 5.70 eV on r²SCAN's structure, has (+1/−1) unsettled at 5.17 eV. Not all of that study's levels are settled.", "At a charge of +1, it has 6 O at 2.05 to 2.12 Å, where Sc had 6 O at 2.08 to 2.16 Å. At a charge of −1, it has 6 O at 2.05 to 2.32 Å, where Sc had 6 O at 2.08 to 2.16 Å.", "The defect's own relaxation in HSE06 gained 0.00 eV at +1 and 0.01 eV at −1.", "The levels on the other site are only for information, and are from r²SCAN's energies in the first supercell, counted from HSE06's valence-band top. On Sc1 it costs 0.11 eV more in mid-gap, and has (+1/−1) at 5.17 eV.", "HSE06 often makes so wide a gap too narrow, by a few tenths of an eV or, in the widest, by over 2 eV, so levels may lie further from one edge or both than is given, and one just inside the true gap may be missed.", "The remaining notes are on the crystal's structure and ground state.", "Only estimates put some other structures of this formula higher, so one may still be lower. They rest partly on a stored DFT result in ABINIT's r²SCAN, shifted by a fit to the scale of our DFT code's r²SCAN, and partly on a structure that a learned potential relaxed, and DFT didn't."]}, "run_times": {"this_property": ["Our DFT code, r²SCAN single point (40 atoms, 3×3×3 k-mesh): 9 s on 4 vCPUs (AMD EPYC).", "Our DFT code, HSE06 single point with band energies (40 atoms, 3×3×3 k-mesh, bands at 3 k-points): 2.1 min on 16 vCPUs (AMD EPYC).", "Our DFT code, r²SCAN single point with band energies (40 atoms, 4×4×4 k-mesh, bands at 4 k-points): 6 s on 16 vCPUs (AMD EPYC).", "Our DFT code, r²SCAN DFPT Γ-point phonons, permittivity and Born charges with their ground state (40 atoms, 3×3×3 k-mesh, further k-points of its own for the field's response): 77 s on 16 vCPUs (AMD EPYC).", "pydefect, finite-size charge corrections, 36 runs: 2 to 4 s each on 4 vCPUs, summing to 89 s.", "Its runs, timed or not, include those on the perfect crystal, and the semilocal search for the defect's structures."]}}